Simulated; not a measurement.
{"material": "A free film of monoclinic (P2₁/c) ZrO2 with (100) faces, 6 layers of cations thick, in a 2×1 cell, at its crystal's own lattice, bare", "series": ["A free film of monoclinic (P2₁/c) ZrO2 with (100) faces, 6 layers of cations thick, at its crystal's own lattice, bare. What changes is the cell, in which a larger one allows more reconstructions.", "A free film of a compound in the phase monoclinic (P2₁/c) with (100) faces, 6 layers of cations thick, in a 2×1 cell, at its crystal's own lattice, bare. What changes is the compound."], "method": "Plane-wave PAW DFT in VASP 6.6.1, with static nuclei and a 600 eV cutoff, on a neutral periodic film of Zr24O48 with 14 Å of vacuum and a dipole correction. It was cut from the crystal's r²SCAN+rVV10 structure (indexed on a cell of 5.130, 5.234 and 5.291 Å at 90.0°, 99.1° and 90.0°), with a face of 10.467 × 5.291 Å at 90.0°. Energies are on a 1×2 k-mesh that is shifted off Γ. Levels are on a 1×2 one with Γ, which can miss a band's edge, and so are HSE06's energies, as differences from r²SCAN+rVV10's. One-shot HSE06 is HSE06's energy and levels on r²SCAN+rVV10's orbitals, without self-consistency. There is no vibrational energy, substrate or electrode. The learned potential PET-MAD, with an electrostatic term of ours, relaxed 297 arrangements of a face on 1 cut between the layers of cations, with the inside held, and then 35 whole films. With its steps, r²SCAN+rVV10 relaxed 3 structures, and this is the lowest that keeps the phase. The others ended +0.08 and +0.16 eV from it. No larger cell was searched, and no other phase unless the film fell into it. Every atom was free, with no symmetry. The other functionals' values are single points on that structure and on its crystal's. By our own marks, a film keeps its phase if at most a twentieth of its middle layers' bonds break, as few are new, and as vectors they lie within 0.42 Å of the crystal's on average. A bond that moves by over 1.2 Å counts as broken.", "known_errors": ["r²SCAN+rVV10's bare surface energies, as means over Wulff shapes, against 17 measured on oxides, nearly all by calorimetry on powders: 28% off on average (our mark is 25%), and 7 are too large in size; the changes between them are 79% off (mark 50%), and 37 of 49 go the right way. This missed our marks. The measurements disagree too: monoclinic ZrO2 has 3.45 J/m² by its heat of solution (Radha et al., 2009), and 1.93 by that of adsorbing water (Drazin and Castro, 2015).", "r²SCAN+rVV10's shifts of the outer atoms, against 18 from diffraction on TiO2, Al2O3, MgO and ZnO: 64% off on average (our mark is 40%), and 12 are too large in size; 16 of 18 have the right sign. This missed our marks.", "The crystals' ionisation energies in HSE06, one-shot or self-consistent, against 9 from photoemission on oxides and GaN: 7% off on average (our mark is 10%), and 3 are too large in size; the changes between them are 71% off (mark 50%), and 24 of 27 go the right way. This missed our marks.", "A search with twice the effort, from another seed, found a lower form, by over 0.02 J/m², in 0 of 40 bare films that keep their phase. The largest gain was 0.00 J/m², or 0% of their mean surface energy.", "The records give the forms so found, but a film with no such start may have missed as much.", "In PBEsol, Quantum ESPRESSO's energies for each area differ from VASP's by 1.1% on average, in 82 of our bare films.", "On average over the 319 of our bare ZrO2 films that had both, one-shot HSE06 differs from self-consistent HSE06 by 0.2% in the energy for each area, +0.05 eV (+0.6%) in the ionisation energy and +0.12 eV (+2.4%) in the gap."], "thickness_at_the_crystal's_density_nm": 1.52, "r²SCAN+rVV10_phase": "Of the 80 bonds that its middle has as cut, it has broken 0, and it has made 0 new. As vectors they lie 0.03 Å from the crystal's. The coordination there is 6.7. So it keeps its phase.", "energies": {"about": "The film's energy over that of its crystal, for the area of its two faces, so it's their mean.", "surface_energy_J_per_m2": {"r²SCAN+rVV10": 1.951, "r²SCAN": 1.731, "PBEsol": 1.597, "LDA": 1.818, "one-shot HSE06": 1.626, "HSE06": 1.624, "spread_as_percent_of_the_main_value": 18}, "the_compound's_usual_phase": "monoclinic (P2₁/c)", "the_film's_energy_over_that_phase's_crystal_meV_per_cation": {"r²SCAN+rVV10": 562.1, "r²SCAN": 498.7, "PBEsol": 460.0, "LDA": 523.7, "one-shot HSE06": 468.5, "HSE06": 467.9}}, "r²SCAN+rVV10_stress": {"about": "The film's stress beyond its crystal's, as the mean of its two faces. It's positive where a face would shrink, and x is along the cell's first axis.", "surface_stress_N_per_m": {"xx": 0.7, "yy": -0.63, "xy": 0.0}}, "levels_eV": {"the_top's_vacuum_over_the_bottom's": {"r²SCAN+rVV10": 0.0, "r²SCAN": 0.0, "PBEsol": 0.0, "LDA": 0.0, "HSE06": 0.0}, "about_the_edges": "Against the vacuum beside each face. The film's own edges are its last filled and first empty levels, wherever in the film they lie. The crystal's edges are those of the bulk, placed by the mean potential at the middle layers' cations, so they leave out surface states and confinement.", "the_film's_own_edges": {"r²SCAN+rVV10": {"top": {"ionisation_energy": 7.53, "electron_affinity": 3.59}, "bottom": {"ionisation_energy": 7.53, "electron_affinity": 3.59}, "gap": 3.93}, "one-shot HSE06": {"top": {"ionisation_energy": 8.26, "electron_affinity": 3.16}, "bottom": {"ionisation_energy": 8.26, "electron_affinity": 3.16}, "gap": 5.1}, "HSE06": {"top": {"ionisation_energy": 8.24, "electron_affinity": 3.26}, "bottom": {"ionisation_energy": 8.25, "electron_affinity": 3.26}, "gap": 4.99}}, "the_crystal's_edges": {"r²SCAN+rVV10": {"top": {"ionisation_energy": 7.78, "electron_affinity": 3.64}, "bottom": {"ionisation_energy": 7.78, "electron_affinity": 3.64}, "gap": 4.14}, "one-shot HSE06": {"top": {"ionisation_energy": 8.51, "electron_affinity": 3.2}, "bottom": {"ionisation_energy": 8.52, "electron_affinity": 3.2}, "gap": 5.32}, "HSE06": {"top": {"ionisation_energy": 8.52, "electron_affinity": 3.3}, "bottom": {"ionisation_energy": 8.52, "electron_affinity": 3.3}, "gap": 5.22}}}, "r²SCAN+rVV10_structure": {"about": "Coordinations are Hoppe's effective ones, with their weighted bond lengths. An anion's charge is Bader's, with its hydrogens'. A face's anions are those down to 1.2 Å under its outer layer of cations.", "space_group_within_0.05_A": "P2_1/c", "its_cut_leaves_two_like_faces": true, "the_crystal": {"coordination": 6.7, "bond_A": 2.143, "bader_charge_e": 2.67, "anions": ["8 O on 3 cations at 2.10 Å, -1.31 e", "8 O on 4 cations at 2.21 Å, -1.36 e"]}, "layers_of_cations_from_the_top": {"coordination": [5.2, 6.7, 6.7, 6.7, 6.7, 5.2], "bond_A": [2.086, 2.139, 2.144, 2.144, 2.139, 2.086], "bader_charge_e": [2.58, 2.66, 2.67, 2.67, 2.66, 2.58]}, "spacings_between_them_A": [2.214, 2.809, 2.257, 2.809, 2.215], "their_changes_from_the_crystal's_percent": [-2.1, 0.3, -0.3, 0.3, -2.1], "each_face's_anions_and_any_foreign_ones_inside": {"top": ["4 O on 2 cations at 1.98 Å, -1.21 e", "4 O on 4 cations at 2.25 Å, -1.39 e"], "bottom": ["4 O on 2 cations at 1.98 Å, -1.21 e", "4 O on 4 cations at 2.25 Å, -1.39 e"]}, "cell_A": [[10.467, 0.0, 0.0], [0.0, 5.291, 0.0], [0.0, 0.0, 28.4]], "fractional_positions": {"O": "0.4080 0.0554 0.7530; 0.9080 0.0554 0.7530; 0.3413 0.5554 0.7530; 0.8413 0.5554 0.7530; 0.1188 0.5090 0.6896; 0.6188 0.5090 0.6896; 0.1306 0.0091 0.6896; 0.6306 0.0091 0.6896; 0.3715 0.9806 0.6658; 0.8715 0.9806 0.6658; 0.3778 0.4806 0.6658; 0.8778 0.4806 0.6658; 0.0791 0.9011 0.6024; 0.5791 0.9011 0.6024; 0.1703 0.4012 0.6024; 0.6703 0.4012 0.6024; 0.3278 0.7491 0.5759; 0.8278 0.7491 0.5759; 0.4216 0.2491 0.5759; 0.9216 0.2491 0.5759; 0.1203 0.6644 0.5095; 0.6203 0.6644 0.5095; 0.1290 0.1644 0.5094; 0.6290 0.1644 0.5094; 0.3703 0.1400 0.4906; 0.8703 0.1400 0.4906; 0.3790 0.6401 0.4905; 0.8790 0.6401 0.4905; 0.0776 0.0553 0.4241; 0.5776 0.0553 0.4241; 0.1714 0.5554 0.4241; 0.6714 0.5554 0.4241; 0.3289 0.9032 0.3977; 0.8289 0.9032 0.3977; 0.9202 0.4033 0.3976; 0.4202 0.4033 0.3976; 0.1213 0.8235 0.3342; 0.6213 0.8235 0.3342; 0.1277 0.3235 0.3342; 0.6277 0.3235 0.3342; 0.3685 0.2950 0.3104; 0.8685 0.2950 0.3104; 0.8803 0.7951 0.3104; 0.3803 0.7951 0.3104; 0.0911 0.2484 0.2470; 0.5911 0.2484 0.2470; 0.6576 0.7484 0.2470; 0.1576 0.7484 0.2470", "Zr": "0.4648 0.7534 0.7166; 0.9648 0.7534 0.7166; 0.7846 0.2533 0.7166; 0.2846 0.2533 0.7166; 0.0246 0.2400 0.6386; 0.5246 0.2400 0.6386; 0.2248 0.7400 0.6386; 0.7248 0.7400 0.6386; 0.4773 0.9080 0.5397; 0.9773 0.9080 0.5397; 0.2721 0.4080 0.5397; 0.7721 0.4080 0.5397; 0.2272 0.8963 0.4603; 0.7272 0.8963 0.4603; 0.0220 0.3962 0.4603; 0.5220 0.3962 0.4603; 0.4746 0.0640 0.3614; 0.9746 0.0640 0.3614; 0.7744 0.5639 0.3614; 0.2744 0.5639 0.3614; 0.0343 0.5502 0.2834; 0.5343 0.5502 0.2834; 0.7145 0.0502 0.2834; 0.2145 0.0502 0.2834"}}, "run_times": ["a crystal's r²SCAN+rVV10 relaxation in VASP, with steps from PET-MAD (12 atoms): 274 s on 16 vCPUs (AMD EPYC).", "a search of the faces with the learned potential PET-MAD, 4 runs (36 to 72 atoms): 123 to 437 s each on 16 vCPUs (AMD EPYC, Intel Xeon).", "a film's r²SCAN+rVV10 relaxation in VASP, with steps from PET-MAD, 5 runs (36 to 72 atoms): 450 to 1,826 s each on 16 vCPUs (AMD EPYC, Intel Xeon).", "relaxations with the learned potential PET-MAD (36 atoms): 18 s on 8 vCPUs (AMD EPYC).", "a film's single points in VASP, in r²SCAN+rVV10, r²SCAN, PBEsol and the LDA, with Bader's charges by critic2 (72 atoms): 1,651 s on 16 vCPUs (AMD EPYC).", "a film's one-shot HSE06 single point in VASP, after one in r²SCAN+rVV10 (72 atoms): 880 s on 16 vCPUs (AMD EPYC).", "a film's HSE06 single point in VASP, after one in r²SCAN+rVV10 (72 atoms): 4,480 s on 32 vCPUs (Intel Xeon).", "a crystal's single points in VASP, in r²SCAN+rVV10, r²SCAN, PBEsol and the LDA, with Bader's charges by critic2 (24 atoms): 345 s on 8 vCPUs (AMD EPYC).", "a crystal's one-shot HSE06 single point in VASP, after one in r²SCAN+rVV10 (24 atoms): 160 s on 16 vCPUs (AMD EPYC).", "a crystal's HSE06 single point in VASP, after one in r²SCAN+rVV10, 2 runs (12 to 24 atoms): 1,148 to 1,508 s each on 32 vCPUs (AMD EPYC, Intel Xeon).", "a crystal's single points in VASP, in r²SCAN+rVV10, r²SCAN, PBEsol and the LDA, with Bader's charges by critic2 (12 atoms): 179 s on 16 vCPUs (AMD EPYC).", "a crystal's one-shot HSE06 single point in VASP, after one in r²SCAN+rVV10 (12 atoms): 197 s on 8 vCPUs (AMD EPYC)."]}